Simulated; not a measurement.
{"formula": "Tl2ScSbTe4", "space_group": "P2/m", "property": "band gap", "method": {"name": "HSE06, without phonons or spin–orbit coupling, but for the values that name the coupling", "program": "dft", "known_error": "In our tests on 27 semiconductors to which it gave under 1 eV, HSE06 missed the measured gap by 0.2 eV on average."}, "notes": ["The change that spin–orbit coupling makes to the gap is from HSE06 made self-consistent with it.", "In our tests on 16 gaps under 4 eV, HSE06 with the coupling was 0.2 eV narrower than measured on average, and it can be 1 eV narrower in an ionic crystal.", "Coordinates of k are in the reciprocal axes of the conventional cell."], "caution": "Some of these results are doubtful; see the notes after them.", "values": {"band_gap_eV": 0.43, "gap_type": "indirect", "valence_top_at": "zone-boundary point k = (0, 0, 0.5)", "conduction_bottom_at": "zone-boundary point k = (0.5, 0.5, −0.5)", "least_direct_gap_eV": 1.21, "least_direct_gap_at": "Γ", "band_gap_with_spin_orbit_eV": 0.0}, "structure": {"cell": {"a": 7.55, "b": 4.325, "c": 8.307, "beta": 107.36}, "sites": [["Tl", "1a", 0, 0, 0], ["Tl", "1e", 0.5, 0.5, 0], ["Sc", "1f", 0, 0.5, 0.5], ["Sb", "1g", 0.5, 0, 0.5], ["Te", "2m", 0.2272, 0, 0.7069], ["Te", "2n", 0.2516, 0.5, 0.2875]], "relaxed_in": "r²SCAN+rVV10", "starting_structure": "a calculated one from the Alexandria database"}, "ground_state": {"method": "r²SCAN+rVV10", "program": "dft", "energy_above_hull_meV_per_atom": 2, "band_gap_eV": 0.26, "band_gap_with_spin_orbit_eV": 0.0, "magnetic_order": "none"}, "notes_on_the_results": {"notes": ["With the coupling, any gap is under 0.05 eV."]}, "run_times": {"this_property": ["HSE06 single point with band energies, 4 runs (8 atoms): from 12 s (18 k-points, bands at 2 k-points) to 37 s (45 k-points, bands at 5 k-points) on 16 vCPUs, summing to 83 s.", "HSE06+SOC single point with band energies (8 atoms, 18 k-points, bands at 2 k-points): 40 s on 16 vCPUs (AMD EPYC).", "HSE06+SOC single point with band energies (8 atoms, 45 k-points, bands at 2 k-points): 1.8 min on 32 vCPUs (Intel Xeon).", "Together these used 89 vCPU-minutes."]}}